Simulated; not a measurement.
{"formula": "Y6ZnIn2", "space_group": "P-62m", "property": "plasma frequency and Fermi velocity", "method": {"name": "r²SCAN", "program": "The DFT code and BoltzTraP2 26.3.1", "known_error": "In our tests on 28 metals, its plasma frequencies missed the measured ones by 13% in the median and were mostly too high, most of all in the magnets Fe and FeSn, at 1.7 and 2.6 times the measured."}, "notes": ["BoltzTraP2 interpolated the bands from 90 irreducible k-points. The sums over the Fermi surface are at 300 K, without spin–orbit coupling. The plasma frequency is Drude's, unscreened. All electrons are taken to have one mean free path λ, which isn't calculated. Correlations that make electrons heavier are left out.", "These are the figures of the magnetic order that is given, and can change much with that order.", "The remaining notes are on the crystal's structure and ground state.", "r²SCAN can give a metal moments that are too large, or that the real one lacks, and can choose the wrong order."], "caution": "Some of these results are doubtful; see the notes after them.", "values": {"plasma_frequency_eV": 2.99, "rms_fermi_velocity_1e5_m_per_s": 4.12, "resistivity_times_mean_free_path_1e-16_ohm_m2": 23.9, "lowest_plasma_frequency_eV": 1.26, "highest_plasma_frequency_eV": 4.87, "resistivity_times_mean_free_path_along_best_axis_1e-16_ohm_m2": 9.37, "resistivity_times_mean_free_path_along_worst_axis_1e-16_ohm_m2": 107, "spin_polarisation_of_current_percent": 26}, "structure": {"cell": {"a": 8.682, "c": 3.936}, "sites": [["Y", "3f", 0.4017, 0, 0], ["Y", "3g", 0.7483, 0, 0.5], ["Zn", "1a", 0, 0, 0], ["In", "2d", "1/3", "2/3", 0.5]], "relaxed_in": "r²SCAN", "starting_structure": "a calculated one from the Alexandria database"}, "ground_state": {"method": "r²SCAN", "program": "dft", "energy_above_hull_meV_per_atom": 0, "magnetic_order": "ferromagnetic"}, "notes_on_the_results": {"notes": ["The plasma frequency is 1.26 eV in the ab plane and 4.87 along c, with a root mean square of 2.99.", "The resistivity times λ is 107 × 10⁻¹⁶ Ω m² in the ab plane and 9.37 along c, with a harmonic mean of 23.9.", "The mean plasma frequency is 2.37 eV for the majority spin and 1.82 eV for the minority spin, which add in squares. In these sums the two spins have 0.45 and 0.13 states per eV and atom, with root-mean-square velocities of 3.69 and 5.37 × 10⁵ m/s. With one relaxation time, the current's spin polarisation is 26%, in favour of the majority spin.", "Its free electrons move almost only along one direction. Such a metal often opens a gap by a Peierls distortion, which needs a larger cell or less symmetry than the relaxation allows."]}, "run_times": {"this_property": ["r²SCAN single point with band energies, 3 runs (9 atoms, 468 k-points, spin-polarised): from 23 s (bands at 42 k-points) to 44 s (bands at 320 k-points) on 16 vCPUs (AMD EPYC), summing to 99 s.", "BoltzTraP2, band interpolation and Boltzmann transport, 2 runs (9 atoms): 4 s (14 bands, 90 irreducible k-points) and 5 s (15 bands, 42 irreducible k-points) on 4 vCPUs (AMD EPYC).", "Together these used 27 vCPU-minutes."]}}